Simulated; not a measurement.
{"formula": "Mn3GeO4", "space_group": "Pmn2_1", "property": "Bader charges", "method": {"name": "r²SCAN+U (U = 1.7 eV on Mn), with Bader's analysis of the density", "program": "our DFT code", "known_error": "In our tests on over 100 crystals, our DFT code's and VASP's mean charges of an element differed by 0.01 e in the median, and by about 0.3 e at most, in perchlorates, where our DFT code's match a calculation with all the electrons."}, "notes": ["A Bader charge is not an oxidation state: in a salt it's usually smaller, and in an alloy it also counts how the atoms share the space.", "Our own script averages the atoms' charges, and gives any maximum of the density on a bond between two like atoms of a non-metal or metalloid to those atoms.", "The remaining notes are on the crystal's structure and ground state.", "A non-collinear magnetic order, of which none was calculated, may be lower.", "In our tests on oxides, the gap in r²SCAN with a U missed measured ones by 0.5 eV on average, and was about as often too wide as too narrow.", "r²SCAN+U can choose the wrong magnetic order, or give one to a crystal that really has none."], "caution": "The crystal's structure or ground state is in some doubt; see the notes after the results.", "structure": {"cell": {"a": 6.471, "b": 5.523, "c": 6.186}, "sites": [["Mn", "2a", 0, 0.1713, 0], ["Mn", "4b", 0.2373, 0.34, 0.4937], ["Ge", "2a", 0, 0.8338, 0.5265], ["O", "2a", 0, 0.1529, 0.6556], ["O", "2a", 0, 0.8241, 0.0289], ["O", "4b", 0.2399, 0.6749, 0.6531]], "relaxed_in": "r²SCAN+U (U = 1.7 eV on Mn)", "starting_structure": "a calculated one from the Alexandria database"}, "values": {"mean_charges_e": {"Mn": 1.43, "Ge": 1.25, "O": -1.38}, "mean_basin_volumes_Å3": {"Mn": 12.2, "Ge": 17.2, "O": 14.2}}, "ground_state": {"method": "r²SCAN+U", "program": "our DFT code", "energy_above_hull_meV_per_atom": 177, "magnetic_order": "antiferromagnetic"}, "notes_on_the_results": {"notes": ["The remaining notes are on the crystal's structure and ground state.", "In its magnetic order, a distortion shifts atoms by up to 0.05 Å, which is averaged out in the structure that is given."]}, "run_times": {"this_property": ["Our DFT code, r²SCAN+U single point with Bader charges (32 atoms, 100 k-points, spin-polarised): 67 s on 16 vCPUs (AMD EPYC)."]}}